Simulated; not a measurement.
{"formula": "TaRuSb", "space_group": "F-43m", "property": "point defect", "of": {"defect": "Se on Sb's site"}, "method": {"name": "r²SCAN supercell at one k-point, searched from several starting structures in PBEsol, corrected for its size, and set against HSE06's band edges", "program": "VASP 6.6.1, with our DFT code for the band edges and the permittivity, and pydefect 0.10.1 for the correction", "known_error": "Twenty donors' levels were 0.15 eV from measured ones on average, but the seven deeper than 0.1 eV were 0.4 off and the worst 1.4; formation energies were 0.5 eV off for Schottky and Frenkel pairs, nearly all in halides, and a like calculation of neutral oxygen vacancies was 0.8 eV off."}, "notes": ["Charges from +1 to −1 were calculated, in a supercell of 48 atoms whose images lie 10.7 Å apart. There, at one mean-value k-point, away from Γ, VASP relaxed eight defect structures with PBEsol, and then, with r²SCAN, the best at each charge that the defect held. A relaxation stops, often at its first step in the second functional, once it is predicted to gain under 4 meV more in the first or 8 meV in the second, and that gain is counted. One that runs out of steps may have up to 50 meV left. The size correction (after Kumagai and Oba) uses a static permittivity of 30.", "Only the nearest neighbours are listed, so longer bonds may be left out."], "caution": "Some of these results are doubtful; see the notes after them.", "values": {"host_band_gap_eV": 1.29, "stable_charges": [1, 0], "further_charges_may_be_stable": true, "transition_levels": [{"charges": "+1/0", "above_valence_band_eV": 1.29, "below_conduction_band_eV": 0.01, "kind": "shallow donor"}], "formation_energy_with_fermi_level_at_valence_band_top_eV": {"+1": 0.54, "0": 1.83}, "formation_energy_with_fermi_level_in_mid_gap_eV": 1.19, "growth_for_these_energies": {"favours_the_defect": "most", "chemical_potentials_from_elements_at_0_K_eV": {"Se": -0.95, "Sb": -0.39}, "in_equilibrium_with": ["solid RuSb₂ from the Materials Project", "solid Ta₃Ru₅ (structure by analogy)", "solid TaSe₂ from the Materials Project"]}}, "structure": {"cell": {"a": 6.153}, "sites": [["Ta", "4a", 0, 0, 0], ["Ru", "4c", 0.25, 0.25, 0.25], ["Sb", "4b", 0.5, 0.5, 0.5]], "relaxed_in": "r²SCAN", "starting_structure": "a calculated one from the Materials Project"}, "ground_state": {"method": "r²SCAN", "program": "our DFT code", "energy_above_hull_meV_per_atom": 0, "magnetic_order": "none"}, "notes_on_the_results": {"notes": ["Aligned by the mean electrostatic potential, HSE06's valence-band top lies 0.28 eV below r²SCAN's, and its conduction-band bottom 0.16 eV above r²SCAN's, whose gap is 0.86 eV with the supercell's settings. These values leave out spin–orbit coupling, which narrows the ground state's gap by 0.03 eV. Unless it is said below, a deep level stays put while those edges move, so its depth changes by that edge's shift.", "The level (+1/0) is shallow: no deeper state of its electron was found by a search that began in PBEsol, and a hydrogen-like model with a calculated band mass of 0.33 free-electron masses binds it by under 0.01 eV.", "At a charge of +1, it has 4 Ru at 2.59 Å and 6 Ta at 3.07 Å, where Sb had 4 Ru at 2.66 Å and 6 Ta at 3.08 Å.", "This method can miss carriers that trap themselves on low-spin Co in its oxides, so it may miss one on Ru here, and a shallow level may in truth be deep. At a charge of −1 the extra electrons spread widely from each of the search's usual starting structures that settled in PBEsol, whose conduction band lies too low. So four distorted starting structures were relaxed again at a k-point where that band lies 0.77 eV higher. None gave a settled structure with those electrons localised in the gap. A DX centre isn't ruled out.", "With the Fermi level at the valence-band top, the formation energy is 3.79 eV at a charge of −1. By these runs that charge is never stable, and in a larger cell the defect may not keep it.", "The remaining notes are on the crystal's structure and ground state.", "Without spin–orbit coupling, a narrow gap in r²SCAN of a compound of Sb, Te, Hg or Tl can be too wide as well as too narrow."]}, "run_times": {"this_property": ["Our DFT code, r²SCAN single point (3 atoms, 6×6×6 k-mesh): 5 s on 4 vCPUs (AMD EPYC).", "Our DFT code, HSE06 single point with band energies (3 atoms, 6×6×6 k-mesh, bands at 3 k-points): 19 s on 16 vCPUs (AMD EPYC).", "Our DFT code, r²SCAN single point with band energies (3 atoms, 7×7×7 k-mesh, bands at 4 k-points): 5 s on 4 vCPUs (AMD EPYC).", "Our DFT code, r²SCAN DFPT Γ-point phonons, permittivity and Born charges with their ground state (3 atoms, 6×6×6 k-mesh, further k-points of its own for the field's response): 13 s on 4 vCPUs (AMD EPYC).", "pydefect, finite-size charge corrections, 8 runs: 2 to 3 s each on 4 vCPUs (Intel Xeon), summing to 20 s.", "Its runs, timed or not, include those on the perfect crystal, and any on an element, but not those behind its hull of competing phases."]}}